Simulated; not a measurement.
{"formula": "Mg9Si5", "space_group": "R-3c", "property": "effective masses", "method": {"name": "r²SCAN without spin–orbit coupling or phonons, as the bare bands' conductivity masses, averaged over each edge's carriers at 300 K", "program": "The DFT code and BoltzTraP2 26.3.1", "known_error": "In our tests against HSE06 with spin–orbit coupling, r²SCAN's mean masses were 8% off for the electrons of 12 semiconductors and 13% off for the holes of nine, which were mostly too light."}, "notes": ["A carrier's mass is the harmonic mean over directions.", "The distance to the next band is the least at one k-point, among the states within 0.1 eV of the edge.", "Coordinates of k are in the reciprocal axes of the conventional cell."], "caution": "The crystal's structure or ground state is in some doubt; see the notes after the results.", "structure": {"cell": {"a": 7.145, "c": 36.823}, "sites": [["Mg", "18e", 0.3991, 0, 0.25], ["Mg", "36f", 0.0115, 0.2611, 0.6944], ["Si", "6a", 0, 0, 0.25], ["Si", "12c", 0, 0, 0.0333], ["Si", "12c", 0, 0, 0.1368]], "relaxed_in": "r²SCAN", "starting_structure": "a calculated one from the Open Quantum Materials Database"}, "values": {"electron_mass_mₑ": 0.32, "electron_masses_by_direction_mₑ": {"in the ab plane": 0.34, "along c": 0.28}, "electron_density_of_states_mass_mₑ": 1.0, "effective_density_of_conduction_states_at_300_K_per_cm3": 2.6e+19, "conduction_bottom_at": "near k = (0, 0.42, 1.1)", "distance_to_the_next_conduction_band_eV": 0.21, "hole_mass_mₑ": 0.27, "hole_masses_by_direction_mₑ": {"in the ab plane": 1.1, "along c": 0.11}, "hole_density_of_states_mass_mₑ": 0.8, "effective_density_of_valence_states_at_300_K_per_cm3": 1.8e+19, "valence_top_at": "near k = (0, 0, 1)", "distance_to_the_next_valence_band_eV": 0.24}, "ground_state": {"method": "r²SCAN", "program": "dft", "energy_above_hull_meV_per_atom": 68, "magnetic_order": "none"}, "notes_on_the_results": {"notes": ["The remaining notes are on the crystal's structure and ground state.", "In r²SCAN, a gap as narrow as this crystal's is often half the real one, or less."]}, "run_times": {"this_property": ["r²SCAN single point with band energies, 6 runs (28 atoms, 49 k-points): from 7 s (bands at 16 k-points) to 57 s (bands at 320 k-points) on 16 vCPUs, summing to 3.5 min.", "r²SCAN single point with band energies (28 atoms, 49 k-points, bands at 1 k-point): 13 s on 4 vCPUs (AMD EPYC).", "BoltzTraP2, band interpolation and Boltzmann transport (28 atoms, 7 bands, 603 irreducible k-points): 12 s on 4 vCPUs (AMD EPYC).", "Together these used 58 vCPU-minutes."]}}